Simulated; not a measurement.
{"formula": "HgCrCl2", "space_group": "C2/m", "property": "refractive index and optical absorption", "method": {"name": "r²SCAN+U+rVV10 by independent particles, moved to HSE06's gap, without excitons, local fields, phonons or spin–orbit coupling", "program": "dft", "known_error": "We have no test on magnets, and in our tests on 54 other crystals with direct gaps over 1.2 eV, it missed the refractive index measured below the gap by 3% on average."}, "notes": ["In a magnet one shift for all transitions is crude, and those within an ion's own shell, which colour many such crystals, are missing. Local fields would lower the index and the absorption most for light polarised perpendicular to its layers. In our tests on four layered semiconductors, that index less the one within the layers was 0.2 to 0.6 too high, so a large birefringence may be half the real one, and a small one many times too small or of the wrong sign. If p, d or f levels of Hg form a band edge, spin–orbit coupling mixes them, which can brighten a weak or forbidden transition, though not one that parity forbids, and can shrink the spread between polarisations.", "The onsets share the error of HSE06's gap. In our tests on 44 magnetic insulators of 3d metals, HSE06 missed the measured gap, mostly an edge of absorption, by 0.7 eV on average, and was usually too wide.", "The remaining notes are on the crystal's structure and ground state.", "The crystal's structure is within 0.1 Å of space group Immm.", "In our tests on five chlorides and bromides, the gap in r²SCAN with a U was up to 1.5 eV too narrow.", "r²SCAN+U+rVV10 can choose the wrong magnetic order, or give one to a crystal that really has none."], "caution": "The crystal's structure or ground state is in some doubt; see the notes after the results.", "structure": {"cell": {"a": 10.773, "b": 5.841, "c": 6.766, "beta": 108.36}, "sites": [["Hg", "4i", 0.001, 0, 0.2486], ["Cr", "4i", 0.5, 0, 0.2478], ["Cl", "4i", 0.3379, 0, 0.9188], ["Cl", "4i", 0.3405, 0, 0.42]], "relaxed_in": "r²SCAN+U+rVV10 (U = 1 eV on Cr)", "starting_structure": "a calculated one from the Alexandria database"}, "values": {"refractive_index_at_long_wavelengths": 2.23, "electronic_permittivity": 4.95, "refractive_index_at_589_nm": 2.38, "refractive_index_at_589_nm_by_polarisation": {"perpendicular to the bc plane": 2.1, "along c": 2.36, "along b": 2.65}, "birefringence_at_long_wavelengths": 0.378, "birefringence_at_589_nm": 0.551, "abbe_number": 9.2, "onset_of_direct_absorption_at_1_per_μm_eV": 2.98, "onset_above_band_gap_eV": 0.25, "onset_of_direct_absorption_at_10_per_μm_eV": 3.51, "direct_absorption_at_589_nm_per_μm": 0, "efficiency_of_an_ideal_solar_cell_0.5_μm_thick_by_direct_absorption_percent": 4.0}, "ground_state": {"method": "r²SCAN+U+rVV10", "program": "dft", "energy_above_hull_meV_per_atom": 58, "magnetic_order": "antiferromagnetic"}, "notes_on_the_results": {"notes": ["Every transition is moved up by 0.94 eV, which makes the least direct gap 2.89 eV, as in HSE06. The band gap in HSE06 is 2.72 eV, and without phonons nothing is absorbed between the two.", "The transition across r²SCAN+U+rVV10's least direct gap is weak: its Kane energy 2|p|²/m is 0.04 eV, as a mean over polarisations. The first transition at that point whose mean Kane energy is 1 eV or more lies 0.69 eV higher.", "Some polarisation reaches 1 per μm at 2.92 eV, and at 3.47 eV all of them do, a spread of 0.55 eV. The first polarisation lies at 23° from a and the last at 45° from b, 57° apart.", "Up to 10 eV, the mean ε₂, smoothed by 0.1 eV, has peaks of 12 at 3.8 eV, 4.0 at 5.9 eV and 5.2 at 7.7 eV.", "Sunlight (AM1.5G) offers 3.8 mA/cm² above the band gap of 2.72 eV, of which a film 500 nm thick on a mirror, with no reflection at its front, absorbs 1.8 by direct transitions. With only the radiative loss of a perfect absorber with that gap, a film's efficiency would be 4.0%.", "The remaining notes are on the crystal's structure and ground state.", "The crystal's relaxation began in space group Cm with 4 atoms in the primitive cell, and didn't keep that symmetry.", "The pattern of the opposed spins is in doubt, since the order that was lowest in rougher runs seems to lack a change of structure by which the ground state gained.", "Against the structure on which the magnetic orders were first compared, the lowest one's relaxation strains the crystal by up to 19.4% and shifts atoms by up to 0.66 Å."]}, "run_times": {"this_property": ["HSE06 single point with band energies (16 atoms, 18 k-points, bands at 11 k-points, spin-polarised): 3.3 min on 16 vCPUs (Intel Xeon).", "r²SCAN+U+rVV10 single point with independent-particle optics (16 atoms, 96 k-points, 48-point k-mesh for the optics, 190 bands, k·p interpolation between the k-points, spin-polarised): 2.7 min on 16 vCPUs (Intel Xeon).", "r²SCAN+U+rVV10 single point with independent-particle optics (16 atoms, 96 k-points, 1 k-point for the optics, 49 empty bands, spin-polarised): 2.7 min on 16 vCPUs (Intel Xeon).", "Together these used 2.3 vCPU-hours."]}}